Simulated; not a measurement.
{"material": "amorphous La₈₁Si₁₉ oxide", "nominal_atomic_percent": {"La": 31.21, "O": 61.46, "Si": 7.32}, "how_its_cells_were_made": "The learned potential PET-MAD-S 1.6 cooled 6 melts of about 102 atoms (starting temperature 3700 to 3800 K) at 80 to 83 K/ps, with its pressure corrected to DFT's, to 45% of their starting temperature, and then to 300 K in a few ps. VASP, in r²SCAN+rVV10 without spin, then relaxed each glass's atoms and volume at 0 K. Springs kept the hot anions from pairing. So fast a quench leaves more disorder than a real glass has, and the composition may really crystallise or unmix.", "cell": "Number 5 of 6. One cell's values scatter about the glass's.", "atoms_in_the_cell": {"La": 32, "O": 62, "Si": 7}, "structure": {"method": "A learned potential's quench, last relaxed in r²SCAN+rVV10 by our DFT code.", "cubic_cell_side_angstrom": 11.701, "positions_angstrom": {"La": [[5.24, 3.52, 7.31], [6.83, 0.02, 2.84], [1.66, 3.07, 6.08], [10.81, 0.04, 8.34], [1.39, 5.32, 11.22], [8.13, 1.41, 10.66], [7.83, 7.62, 2.62], [4.5, 2.26, 11.53], [5.04, 7.62, 8.5], [7.82, 6.19, 6.61], [5.61, 9.24, 5.21], [9.83, 3.37, 5.26], [3.54, 6.09, 5.2], [0.02, 1.59, 0.48], [2.78, 3.64, 2.62], [10.11, 10.03, 0.75], [7.7, 0.96, 6.55], [5.36, 5.51, 0.82], [1.58, 9.95, 10.67], [9.39, 9.36, 5.88], [2.09, 9.52, 6.29], [9.68, 7.36, 9.82], [11.42, 5.88, 3.05], [6.39, 3.56, 3.75], [11.61, 6.33, 6.48], [2.83, 11.43, 2.2], [9.0, 4.69, 0.67], [5.93, 9.81, 0.17], [11.28, 0.19, 4.39], [10.64, 3.72, 9.12], [3.45, 8.2, 2.29], [4.33, 11.55, 8.17]], "O": [[3.24, 1.66, 9.51], [2.57, 1.69, 1.12], [9.29, 1.78, 8.62], [8.46, 10.58, 8.05], [3.55, 8.31, 4.55], [0.28, 7.97, 4.81], [8.27, 9.34, 10.49], [5.02, 3.24, 1.94], [0.87, 1.87, 8.03], [11.27, 4.06, 6.86], [3.71, 5.94, 2.64], [11.53, 10.39, 6.46], [10.66, 5.52, 10.83], [7.4, 8.15, 8.29], [1.39, 10.19, 3.84], [2.96, 1.46, 4.05], [9.94, 0.81, 6.14], [4.55, 9.34, 7.21], [7.37, 3.75, 6.07], [9.68, 6.78, 1.7], [7.45, 6.21, 10.91], [8.59, 5.06, 8.85], [6.05, 10.12, 9.4], [6.11, 1.5, 8.2], [7.13, 5.35, 2.33], [2.28, 10.42, 8.49], [7.77, 7.92, 4.95], [9.86, 7.52, 7.38], [5.63, 7.77, 1.34], [5.86, 0.41, 0.41], [0.88, 0.53, 10.18], [3.7, 1.78, 6.6], [0.8, 5.7, 8.76], [3.89, 11.18, 5.6], [6.01, 5.34, 8.75], [3.08, 6.64, 9.67], [7.83, 9.91, 1.7], [5.53, 6.79, 6.36], [0.88, 8.03, 2.27], [11.27, 8.84, 10.68], [7.5, 10.76, 5.11], [3.44, 4.39, 0.08], [6.91, 3.71, 10.69], [9.83, 3.55, 2.69], [9.85, 5.67, 4.96], [8.33, 1.81, 3.97], [9.94, 0.08, 11.04], [7.9, 2.15, 1.46], [10.54, 9.6, 3.37], [4.45, 3.97, 4.98], [0.16, 2.33, 4.53], [1.08, 3.09, 10.34], [3.07, 4.81, 7.58], [2.28, 7.23, 7.17], [0.8, 4.46, 1.58], [5.62, 1.32, 4.73], [3.46, 9.77, 0.37], [4.99, 10.31, 2.85], [9.9, 2.84, 11.25], [1.41, 5.07, 4.72], [10.12, 0.85, 2.28], [0.72, 11.04, 1.05]], "Si": [[0.35, 8.95, 3.5], [1.63, 1.8, 9.47], [7.57, 9.6, 9.03], [2.33, 6.06, 8.34], [7.23, 5.04, 9.78], [9.1, 2.09, 2.53], [4.07, 1.03, 5.17]]}}, "density": {"method": "The volume that VASP's r²SCAN+rVV10 gave after the learned potential's quench.", "known_error": "It was 4% from the measured density (root mean square) in 45 oxide glasses and dense films.", "g_per_cm3": 5.84}, "thermal_conductivity": {"method": "Calculated by the harmonic theory of Allen and Feldman, in r²SCAN+rVV10 without spin, by our plane-wave PAW DFT code. That relaxed the cell's atoms again at its volume, to 0.003 eV/Å, and found its force constants by perturbation theory, at 500 eV and Γ. They were interpolated to 4×4×4 wavevectors, with the long-ranged forces of the Born charges. A mode's diffusivity sums its couplings to the others by the heat flux, and we gave that sum's delta function a Gaussian's standard deviation of 0.84 meV, which is four spacings of the lower half of the modes. The modes have Bose–Einstein statistics, and the structure is frozen at every temperature. Anharmonicity, the long free paths of sound waves, any electrons' heat and a film's interfaces are left out.", "known_error": "It usually reads low, and it failed its check on films. For about 55 bulk oxide glasses at room temperature, it gave a median 0.8 of the measured value, and 0.65 to 1.1 for eight in ten. About a quarter of those were measured as diffusivities, which we multiplied by our own heat capacities. For 19 oxide and nitride films the median was 0.8 too, but that range was 0.5 to 1.6, and it predicted the changes between one laboratory's films no better than assuming none. In–Zn and In–Ga–Zn oxides read 0.45 to 0.75, and no oxide of Hf or Zr could be checked. Other temperatures are nearly unchecked, and the cold values can be much lower still, as Si₃N₄'s was at 100 K.", "at_300_k_w_per_m_k": 0.683, "along_x_y_and_z_at_300_k_w_per_m_k": [0.686, 0.726, 0.638], "by_temperature_w_per_m_k": {"100 K": 0.399, "150 K": 0.52, "200 K": 0.598, "250 K": 0.649, "300 K": 0.683, "400 K": 0.724, "500 K": 0.746, "600 K": 0.758}}, "dielectric_response": {"method": "Perturbation theory in r²SCAN+rVV10 by our DFT code, on a shifted 2×2×2 mesh, with the ions' part from the harmonic modes at Γ. One soft mode can dominate that part in a cell.", "known_error": "These weren't themselves checked against measurements. In 356 oxide cells both constants were a median 2% above those of a method in VASP, whose static constant erred by about 25% against measured oxides. That one was 1.6 to 1.8 times too high for five of nine films with much La or Zr, and only 0.4 to 0.6 of the four highest measured constants, those of Nb₂O₅, SrTa₂O₆, LaLuO₃ and a bismuth borate.", "electronic_dielectric_constant": 3.99, "static_dielectric_constant": 23.5, "mean_born_charges_e": {"La": 4.04, "O": -2.43, "Si": 3.07}}, "run_times": ["r²SCAN+rVV10 relaxation, perturbation theory with a field and Allen–Feldman sums in our DFT code (101 atoms): 774 s on 16 vCPUs (AMD EPYC)."]}